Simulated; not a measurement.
{"formula": "La15Ni8O32", "space_group": "Cm", "property": "magnetic ground state among collinear orders", "method": {"name": "r²SCAN+U (U = 2.4 eV on Ni)", "program": "dft", "known_error": "On oxides and halides with a U in our tests, it told rightly whether a magnet has a net moment or is an antiferromagnet in 158 of 184, missed measured ordered moments by 0.3 μB on average, and gave an order to 10 of 11 that really have none. Its competing phases and elements may have used any of our builds. Put on one zero, their energies agreed within 0.13 meV per atom in nine of ten, but about one magnetic run in fifty ended in another state."}, "notes": ["The moments are spins alone, and a site's is that within a sphere whose radius is about 0.4 of its atom's shortest bond.", "A label such as Ni1 counts that element's sites, in the structure's order.", "The polarisation is averaged over about 0.1 eV."], "caution": "Some of these results are doubtful; see the notes after them.", "structure": {"cell": {"a": 20.626, "b": 10.826, "c": 6.897, "beta": 104.82}, "sites": [["La", "2a", 0, 0, 0], ["La", "2a", 0.0684, 0, 0.5785], ["La", "2a", 0.2479, 0, 0.4948], ["La", "2a", 0.3247, 0, 0.0874], ["La", "2a", 0.5636, 0, 0.5947], ["La", "2a", 0.7496, 0, 0.5021], ["La", "2a", 0.8202, 0, 0.0833], ["La", "4b", 0.121, 0.2608, 0.2401], ["La", "4b", 0.195, 0.248, 0.8318], ["La", "4b", 0.3794, 0.2437, 0.7522], ["La", "4b", 0.4451, 0.2453, 0.3267], ["Ni", "2a", 0.1588, 0, 0.0409], ["Ni", "2a", 0.408, 0, 0.5485], ["Ni", "2a", 0.6591, 0, 0.0424], ["Ni", "2a", 0.9095, 0, 0.5417], ["Ni", "4b", 0.0334, 0.252, 0.7974], ["Ni", "4b", 0.2834, 0.2499, 0.296], ["O", "2a", 0.1146, 0, 0.2966], ["O", "2a", 0.1984, 0, 0.7673], ["O", "2a", 0.3523, 0, 0.779], ["O", "2a", 0.4442, 0, 0.294], ["O", "2a", 0.6286, 0, 0.334], ["O", "2a", 0.712, 0, 0.7934], ["O", "2a", 0.8687, 0, 0.8077], ["O", "2a", 0.9516, 0, 0.2799], ["O", "4b", 0.0759, 0.25, 0.5149], ["O", "4b", 0.0977, 0.1259, 0.908], ["O", "4b", 0.1032, 0.3697, 0.9012], ["O", "4b", 0.2224, 0.1262, 0.1606], ["O", "4b", 0.2239, 0.3746, 0.1631], ["O", "4b", 0.2385, 0.2511, 0.5474], ["O", "4b", 0.3316, 0.2465, 0.0298], ["O", "4b", 0.3447, 0.1259, 0.4196], ["O", "4b", 0.3472, 0.3726, 0.4187], ["O", "4b", 0.4705, 0.1311, 0.6513], ["O", "4b", 0.473, 0.3744, 0.6612], ["O", "4b", 0.4922, 0.2715, 0.0519]], "relaxed_in": "r²SCAN+U (U = 2.4 eV on Ni)", "starting_structure": "a calculated one from the Materials Project"}, "values": {"magnetic_order": "ferromagnetic", "kind_of_order_is_decided_in_this_method": false, "net_moment_μB_per_formula_unit": 13.0, "magnetisation_T": 0.2, "site_moments_μB": {"Ni1": 1.5, "Ni2": 1.44, "Ni3": 1.5, "Ni4": 1.49, "Ni5": 1.45, "Ni6": 1.41, "O1": 0.06, "O2": 0.06, "O3": 0.03, "O4": 0.04, "O5": 0.06, "O6": 0.06, "O7": 0.05, "O8": 0.06, "O9": 0.05, "O14": 0.07, "O15": 0.06, "O20": 0.07}, "spin_polarisation_at_fermi_level_percent": 100, "whole_band_gap_of_the_insulating_spin_eV": 3.02, "list_of_orders": [{"order": "spins opposed in none of the Ni3–Ni5 pairs at 3.81 Å, none of the Ni2–Ni5 pairs at 3.82 Å, none of the Ni2–Ni6 pairs at 3.83 Å and all of the Ni1–Ni2 pairs at 6.85 Å", "energy_meV_per_magnetic_atom": -0.2}, {"order": "parallel spins", "energy_meV_per_magnetic_atom": 0}, {"order": "spins opposed in all of the Ni3–Ni5 pairs at 3.81 Å, none of the Ni2–Ni5 pairs at 3.82 Å, none of the Ni2–Ni6 pairs at 3.83 Å and none of the Ni1–Ni2 pairs at 6.85 Å", "energy_meV_per_magnetic_atom": 16.5}, {"order": "spins opposed in all of the Ni3–Ni5 pairs at 3.81 Å, all of the Ni2–Ni5 pairs at 3.82 Å, all of the Ni2–Ni6 pairs at 3.83 Å and none of the Ni1–Ni2 pairs at 6.85 Å", "energy_meV_per_magnetic_atom": 157}]}, "ground_state": {"method": "r²SCAN+U", "program": "dft", "energy_above_hull_meV_per_atom": 24}, "notes_on_the_results": {"notes": ["By their coarse meshes of k-points, the list's energies can be several meV off.", "The magnetic order is undecided, since the lowest states are too close to rank with confidence. One of them has opposed spins and no net moment, and the values are for another. The pairs that O bridges at over 140° are Ni–O–Ni at 3.83 Å (166 to 179°).", "This is the lowest state found from 49 collinear starts. The list's distances and energies, per Ni, are from rougher runs with fewer k-points, on the structure relaxed from parallel spins. The differences below zero are too small for those runs to tell, and the lowest had no final run. The list leaves out further states, from +16.7 up.", "The electrons with a U may settle in several states, and this is the lowest that a search found in this cell.", "The ground state's Fermi level lies about 1.6 eV below a gap of about 0.3 eV, with 3 holes between them for every 55 atoms. It is a half-metal, with its gap in the minority spin.", "The crystal comes out as a metal with its U, which suits insulators: a U favours moments, and an order of charges or orbitals that would open a gap can be missed."]}}